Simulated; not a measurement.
{"formula": "Mn3Cr2Si3O12", "space_group": "Ia-3d", "property": "orbital make-up of the electronic states", "method": {"name": "r²SCAN+U (U = 1.7 eV on Mn and 1 eV on Cr), with Löwdin's projections of the states", "program": "our DFT code", "known_error": "In our tests on eleven compounds of Cr to Ni, VASP's U, which acts on other orbitals than our DFT code's, gave the d states 1 to 9 points more of the valence edge, in one made the lowest empty state another band's, and moved the d states' centre up by up to 0.4 eV and the anion's p down by up to 0.6 in the five where those were compared, while another choice of orbitals often changes a share by 10 to 60% of itself."}, "notes": ["Our DFT code projects the states on free atoms' orbitals, made orthogonal by Löwdin's method, and our own script averages over energy, so counts and shares are approximate.", "A shell's centre is the mean energy of the middle 80% of its filled states, over all its element's atoms, and its marks are the means around their 10% and 90% points. Its count includes its share of the bonds, so a formally empty shell has one too.", "What a shell has below the lowest energy that is counted, as in the 2s bands of N, O and F, is left out, so its count can be short.", "Energies are from the valence-band top, and states are counted down to −12 eV. A shell may have gaps between its marks, so its centre is a mean and needn't be a level. Weight in a distant band can pull a mark far out, and the centre too.", "The U lowers the filled states of the shell that it acts on and raises the empty ones, so these figures depend on its size.", "The shares of the highest filled and the lowest empty state are means over any states that are degenerate with them. Those within 0.3 eV can differ, since a flatter band nearby can outweigh that state.", "The rest of the states lies in shells that aren't named, such as most elements' outer s, or in no orbital, as between the atoms. Most metals' empty p shells aren't projected on, so their neighbours' counts and shares take in part of that weight.", "The remaining notes are on the crystal's structure and ground state.", "In our tests on oxides, the gap in r²SCAN with a U missed measured ones by 0.5 eV on average, and was about as often too wide as too narrow.", "r²SCAN+U can choose the wrong magnetic order, or give one to a crystal that really has none."], "structure": {"cell": {"a": 11.782}, "sites": [["Mn", "24c", 0.125, 0, 0.25], ["Cr", "16a", 0, 0, 0], ["Si", "24d", 0.375, 0, 0.25], ["O", "96h", 0.036, 0.0509, 0.6558]], "relaxed_in": "r²SCAN+U (U = 1.7 eV on Mn and 1 eV on Cr)", "starting_structure": "a calculated one from the Materials Project"}, "values": {"filled_shells": {"Mn 3d": {"electrons_per_atom": 5.2, "centre_eV": -2.58, "lower_mark_eV": -4.9, "upper_mark_eV": -1.0}, "Cr 3d": {"electrons_per_atom": 4.1, "centre_eV": -2.65, "lower_mark_eV": -6.2, "upper_mark_eV": -0.6}, "Si 3p": {"electrons_per_atom": 0.9, "centre_eV": -5.72, "lower_mark_eV": -6.8, "upper_mark_eV": -2.8}, "O 2p": {"electrons_per_atom": 5.2, "centre_eV": -4.18, "lower_mark_eV": -6.9, "upper_mark_eV": -1.7}}, "shares_within_0.3_eV_of_the_valence_band_top_percent": {"O 2p": 50, "Cr 3d": 27, "Mn 3d": 20, "Si 3p": 1, "the rest": 3}, "shares_within_0.3_eV_of_the_conduction_band_bottom_percent": {"Cr 3d": 67, "O 2p": 19, "Si 3p": 2, "Mn 3d": 1, "the rest": 12}, "shares_of_the_highest_filled_state_percent": {"O 2p": 54, "Cr 3d": 27, "Mn 3d": 17, "the rest": 2}, "shares_of_the_lowest_empty_state_percent": {"Cr 3d": 68, "O 2p": 16, "Si 3p": 2, "the rest": 13}, "other_spins_edge_below_the_valence_band_top_eV": 1.69, "other_spins_edge_above_the_conduction_band_bottom_eV": 0.18, "top_and_bottom_have_opposite_spins": false}, "ground_state": {"method": "r²SCAN+U", "program": "our DFT code", "energy_above_hull_meV_per_atom": 14, "magnetic_order": "ferromagnetic"}, "run_times": {"this_property": ["Our DFT code, r²SCAN+U single point with density of states (80 atoms, 3×3×3 k-mesh, 7×7×7 k-mesh for the density of states, spin-polarised): 4.0 min on 16 vCPUs (AMD EPYC)."]}}